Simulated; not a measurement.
{"formula": "Fe2SbAs3", "space_group": "Pm", "property": "band gap", "method": {"name": "HSE06, without phonons or spin–orbit coupling", "program": "dft", "known_error": "In our tests HSE06 closed several narrow gaps, of up to 0.3 eV, and an optical one of 0.75 eV. A zero can also be false where the real crystal has a lower symmetry."}, "notes": ["The run keeps the crystal's symmetry, so it could miss a gap that needs orbitals or charges to order.", "The remaining notes are on the crystal's structure and ground state.", "r²SCAN puts the magnetic metals Cr, Fe and Co too low in energy beside many of their compounds, so one that has been made can seem unstable, most of all where that element is among its competing phases.", "r²SCAN can give a metal moments that are too large, or that the real one lacks, and can choose the wrong order."], "caution": "The crystal's structure or ground state is in some doubt; see the notes after the results.", "values": {"band_gap_eV": 0.0}, "structure": {"cell": {"a": 5.26, "b": 3.178, "c": 6.168, "beta": 90.99}, "sites": [["Fe", "1a", 0, 0, 0], ["Fe", "1b", 0.4694, 0.5, 0.5182], ["Sb", "1a", 0.8109, 0, 0.3695], ["As", "1a", 0.1839, 0, 0.6618], ["As", "1b", 0.3071, 0.5, 0.1337], ["As", "1b", 0.6845, 0.5, 0.8793]], "relaxed_in": "r²SCAN", "starting_structure": "a calculated one from the Open Quantum Materials Database"}, "ground_state": {"method": "r²SCAN", "program": "dft", "energy_above_hull_meV_per_atom": 61, "band_gap_eV": 0.0, "band_gap_with_spin_orbit_eV": 0.0, "magnetic_order": "ferrimagnetic", "kind_of_order_is_decided_in_this_method": false}, "notes_on_the_results": {"notes": ["Neither spin has a gap at the Fermi level in HSE06.", "The remaining notes are on the crystal's structure and ground state.", "The magnetic order is undecided, since the lowest states are too close to rank with confidence."]}, "run_times": {"this_property": ["HSE06 single point with band energies (6 atoms, 180 k-points, bands at 11 k-points, spin-polarised): 65 s on 16 vCPUs (AMD EPYC).", "HSE06 single point (6 atoms, 180 k-points, spin-polarised): 59 s on 16 vCPUs (AMD EPYC).", "Together these used 33 vCPU-minutes."]}}